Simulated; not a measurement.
{"formula": "Zr4CrBi2", "space_group": "I4/mcm", "property": "relaxed structure and formation energy", "method": {"name": "r²SCAN", "program": "dft", "known_error": "On magnetic metals in our tests, it missed measured formation enthalpies by 0.08 eV per atom and volumes by 2% on average. Its competing phases and elements may have used any of our builds. Put on one zero, their energies agreed within 0.13 meV per atom in nine of ten, but about one magnetic run in fifty ended in another state."}, "notes": ["A learned potential took the relaxation's first steps, and DFT finished it. No distortion of lower symmetry was looked for, except any that an order of spins or orbitals brings, so the crystal may be unstable against one.", "The hull is built from a list of measured and predicted phases of these elements, in the same method. Most of those were relaxed by a learned potential and then loosely by DFT, which in a few left the potential's cell as it was.", "In our tests the cohesive energies of 22 transition metals missed by 0.4 eV per atom on average, and a compound carries its elements' errors in proportion.", "Without spin–orbit coupling, which lowers free atoms of Tl, Pb, Bi and Po, the cohesive energy is too high.", "The states at the Fermi level are averaged over about 0.1 eV.", "Our list of phases has no other structure of this formula, so none was compared.", "r²SCAN puts the magnetic metals Cr, Fe and Co too low in energy beside many of their compounds, so one that has been made can seem unstable, most of all where that element is among its competing phases. In our tests, the formation energies of CoSb, Co₂P, Zr₂Co, HfCo₂, FeGe, FeSi and Cr₃Si lay about 0.1 to 0.2 eV per atom above measured ones, but those of Pt's alloys with Cr or Fe (CrPt₃, FePt, FePt₃ and Fe₃Pt) lay about as far below.", "r²SCAN can give a metal moments that are too large, or that the real one lacks, and can choose the wrong order."], "values": {"formation_energy_eV_per_atom": -0.349, "energy_above_hull_meV_per_atom": 7, "cohesive_energy_eV_per_atom": 4.75, "band_gap_eV": 0.0, "states_at_fermi_level_per_eV_per_atom": 0.18, "unenhanced_sommerfeld_coefficient_mJ_per_K2_per_mol_of_atoms": 0.42, "density_g_per_cm3": 8.14, "volume_Å3_per_atom": 24.32, "magnetic_order": "ferrimagnetic", "kind_of_order_is_decided_in_this_method": true, "net_moment_μB_per_formula_unit": 0.02, "formation_energy_with_spin_orbit_eV_per_atom": -0.327, "band_gap_with_spin_orbit_eV": 0.0, "states_at_fermi_level_with_spin_orbit_per_eV_per_atom": 0.18, "dimensions_of_bonding": 3, "is_polar": false, "nearest_neighbours_Å": {"Zr–Cr": 2.73, "Zr–Bi": 3.05}, "neighbours": {"Zr": "2 Cr at 2.73 Å (61° apart), 4 Bi (1 at 3.05, 1 at 3.14 and 2 at 3.37 Å) and 7 Zr at 3.30 to 3.49 Å", "Cr": "8 Zr at 2.73 Å and 2 Cr at 2.77 Å", "Bi": "8 Zr (2 at 3.05, 2 at 3.14 and 4 at 3.37 Å)"}, "lowest_mixture_of_other_formulas": [{"formula": "Zr2Bi", "space_group": "I4/mmm", "share_of_atoms": 0.857, "formation_energy_eV_per_atom": -0.416, "structure_is_by_analogy": true}, {"formula": "Cr", "share_of_atoms": 0.143}], "energy_above_that_mixture_meV_per_atom": 7}, "structure": {"cell": {"a": 11.09, "c": 5.536}, "sites": [["Zr", "16k", 0.0809, 0.1963, 0], ["Cr", "4a", 0, 0, 0.25], ["Bi", "8h", 0.1414, 0.6414, 0]], "relaxed_in": "r²SCAN", "before_relaxation": {"source": "a guess, made by putting other elements into another crystal's structure, and relaxing or resizing it with learned potentials", "space_group": "I4/mcm", "cell": {"a": 11.11, "c": 5.371}, "sites": [["Zr", "16k", 0.0846, 0.2016, 0], ["Cr", "4a", 0, 0, 0.25], ["Bi", "8h", 0.1388, 0.6388, 0]]}}, "notes_on_the_results": {"notes": ["The values with spin–orbit coupling rest on a further run, with no atom moved and the spins started along c. All the others leave it out. In our tests on four compounds of Pb, formation energies lay 0.12 eV per atom below measured enthalpies on average without the coupling, and 0.03 below with it. The coupling's change in the states at the Fermi level is only rough, above all near a band's edge, since its tetrahedra aren't corrected for the bands' curvature.", "The formation energy is relative to ω-Zr (lower in r²SCAN than its usual form), antiferromagnetic bcc Cr and rhombohedral Bi.", "The relaxed crystal is itself among the listed phases, one built by analogy with a form of Ti₄CrBi₂.", "It has no gap, as the valence and conduction bands overlap, by at least 0.39 eV.", "With spin–orbit coupling it has no gap, as the valence and conduction bands, of both spins together, overlap by at least 0.40 eV. Without it there is none, as they overlap by at least 0.37 eV. The two overlaps come from different k-points, so a change in them needn't all be the coupling's."]}, "run_times": {"relaxation_and_ground_state": ["The learned potential PET-OMat, first guess at the structure, which DFT may not use (14 atoms): 12 s on 4 vCPUs (AMD EPYC).", "r²SCAN single point, 2 runs (14 atoms): 20 s (24 k-points, spin-polarised) and 20 s (160 k-points, light settings) on 4 vCPUs (AMD EPYC).", "r²SCAN single point, 17 runs (spin-polarised): from 11 s (14 atoms, 160 k-points, light settings) to 3.5 min (56 atoms, 80 k-points) on 16 vCPUs (AMD EPYC), summing to 13 min.", "r²SCAN relaxation, 3 runs (spin-polarised): from 29 s (14 atoms, 160 k-points, 5 steps) to 2.1 min (56 atoms, 40 k-points, 4 steps) on 16 vCPUs (AMD EPYC), summing to 3.5 min.", "r²SCAN single point, 2 runs (14 atoms, spin-polarised, light settings): 26 s (160 k-points) and 38 s (192 k-points) on 16 vCPUs (AMD EPYC).", "r²SCAN single point with band energies, 6 runs (14 atoms, 320 k-points, spin-polarised): from 29 s (bands at 15 k-points) to 67 s (bands at 242 k-points) on 16 vCPUs (AMD EPYC), summing to 4.0 min.", "r²SCAN single point with density of states (14 atoms, 81 k-points, 648-point k-mesh for the density of states, spin-polarised): 23 s on 16 vCPUs (AMD EPYC).", "r²SCAN+SOC single point with density of states (14 atoms, 81 k-points, 648-point k-mesh for the density of states): 83 s on 16 vCPUs (AMD EPYC).", "r²SCAN+SOC single point with band energies (14 atoms, 81 k-points, bands at 15 k-points): 39 s on 16 vCPUs (AMD EPYC).", "Together these used 6.5 vCPU-hours."]}}